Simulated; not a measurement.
{"series": "on hydroxylated α-Al₂O₃(0001), with 15.3 bridging OH per nm²: SiH₂(NEt₂)₂ loses one NEt₂ after another, the first as it arrives from the gas", "what_changes": "the number of ligands already lost", "about": "These values are gathered from the members' own records, and the series may have further members that aren't given here. A pair of members is compared in the methods that have both. The methods disagree on it if two put it in opposite orders, each by more than any stated margin, and it's otherwise too close to tell if one is within that margin. Signs are counted likewise. A percentage is null where the mean size is within the margin. Agreement between methods doesn't show that they're right.", "quantities": [{"quantity": "the barrier from the lowest earlier minimum on the surface to the saddle, in eV", "methods_and_checks": ["Plane-wave PAW DFT on slabs in the DFT code, with no zero-point terms. A learned potential proposed the structures, r²SCAN+rVV10 converged them, and any other method is a single point on those. This sort of step missed our check against measurements. Against 4 measured apparent activation energies, of silanes with silica's OH and of water with Al–CH₃, with zero-point terms added, r²SCAN+rVV10 was off by 0.27 eV on average (31% of their mean size), and too low in 2. On the same structures the error was 0.26 eV (30%) in HSE06-D3(BJ), 0.28 eV (33%) in rev-vdW-DF2, 0.48 eV (56%) in RPBE. Of 5 differences over 0.3 eV between those cases, r²SCAN+rVV10 had the right sign in 3, and was off by 0.45 eV (55%) on average. One reference was measured in supercritical CO₂, and one is our slope through two measured rates. No barrier of a metal precursor, or on a nitride, was checked. As a rough test of energies, one molecule's ligand exchanges in r²SCAN+rVV10 released this share of a whole cycle's measured heat, which includes the film's condensation: 72% for Al₂O₃. RPBE has no dispersion term, so can put a state that dispersion binds, as it does a large adsorbed molecule, far too high. The methods' agreement is therefore also counted without it."], "members": [{"member": "0", "r²SCAN+rVV10": 0.62, "HSE06-D3(BJ)": 0.59, "rev-vdW-DF2": 0.55, "RPBE": 1.3, "ωB97M-V": 0.77}, {"member": "1", "note": "Its own record lists a doubt.", "r²SCAN+rVV10": 0.81, "HSE06-D3(BJ)": 0.81, "rev-vdW-DF2": 0.76, "RPBE": 1.02, "ωB97M-V": 0.92}], "agreement": {"margin": 0.03, "all methods but RPBE": {"on_each_member's_sign": {"agree": 2, "disagree": 0}, "on_each_pair's_order": {"agree": 1, "disagree": 0}}, "all methods": {"on_each_member's_sign": {"agree": 2, "disagree": 0}, "on_each_pair's_order": {"agree": 0, "disagree": 1}}, "HSE06-D3(BJ) against r²SCAN+rVV10": {"on_each_member's_sign": {"agree": 2, "disagree": 0}, "on_each_pair's_order": {"agree": 1, "disagree": 0}, "mean_difference": -0.015, "mean_absolute_difference_as_percent_of_the_mean_size": 2.1, "mean_absolute_difference_in_changes_between_members_as_percent_of_their_mean_size": 15.8}, "rev-vdW-DF2 against r²SCAN+rVV10": {"on_each_member's_sign": {"agree": 2, "disagree": 0}, "on_each_pair's_order": {"agree": 1, "disagree": 0}, "mean_difference": -0.06, "mean_absolute_difference_as_percent_of_the_mean_size": 8.4, "mean_absolute_difference_in_changes_between_members_as_percent_of_their_mean_size": 10.5}, "ωB97M-V against r²SCAN+rVV10": {"on_each_member's_sign": {"agree": 2, "disagree": 0}, "on_each_pair's_order": {"agree": 1, "disagree": 0}, "mean_difference": 0.13, "mean_absolute_difference_as_percent_of_the_mean_size": 18.2, "mean_absolute_difference_in_changes_between_members_as_percent_of_their_mean_size": 21.1}, "RPBE against r²SCAN+rVV10": {"on_each_member's_sign": {"agree": 2, "disagree": 0}, "on_each_pair's_order": {"agree": 0, "disagree": 1}, "mean_difference": 0.445, "mean_absolute_difference_as_percent_of_the_mean_size": 62.2, "mean_absolute_difference_in_changes_between_members_as_percent_of_their_mean_size": 247.4}}}, {"quantity": "the largest rise on the whole way from the reactants to the products, any desorption included, in eV", "methods_and_checks": ["Plane-wave PAW DFT on slabs in the DFT code, with no zero-point terms. A learned potential proposed the structures, r²SCAN+rVV10 converged them, and any other method is a single point on those. This sort of step missed our check against measurements. Against 4 measured apparent activation energies, of silanes with silica's OH and of water with Al–CH₃, with zero-point terms added, r²SCAN+rVV10 was off by 0.27 eV on average (31% of their mean size), and too low in 2. On the same structures the error was 0.26 eV (30%) in HSE06-D3(BJ), 0.28 eV (33%) in rev-vdW-DF2, 0.48 eV (56%) in RPBE. Of 5 differences over 0.3 eV between those cases, r²SCAN+rVV10 had the right sign in 3, and was off by 0.45 eV (55%) on average. One reference was measured in supercritical CO₂, and one is our slope through two measured rates. No barrier of a metal precursor, or on a nitride, was checked. As a rough test of energies, one molecule's ligand exchanges in r²SCAN+rVV10 released this share of a whole cycle's measured heat, which includes the film's condensation: 72% for Al₂O₃. RPBE has no dispersion term, so can put a state that dispersion binds, as it does a large adsorbed molecule, far too high. The methods' agreement is therefore also counted without it."], "members": [{"member": "0", "r²SCAN+rVV10": 0.62, "HSE06-D3(BJ)": 0.63, "rev-vdW-DF2": 0.55, "RPBE": 1.69, "ωB97M-V": 0.77}, {"member": "1", "note": "Its own record lists a doubt.", "r²SCAN+rVV10": 0.81, "HSE06-D3(BJ)": 0.81, "rev-vdW-DF2": 0.76, "RPBE": 1.02, "ωB97M-V": 0.92}], "agreement": {"margin": 0.03, "all methods but RPBE": {"on_each_member's_sign": {"agree": 2, "disagree": 0}, "on_each_pair's_order": {"agree": 1, "disagree": 0}}, "all methods": {"on_each_member's_sign": {"agree": 2, "disagree": 0}, "on_each_pair's_order": {"agree": 0, "disagree": 1}}, "HSE06-D3(BJ) against r²SCAN+rVV10": {"on_each_member's_sign": {"agree": 2, "disagree": 0}, "on_each_pair's_order": {"agree": 1, "disagree": 0}, "mean_difference": 0.005, "mean_absolute_difference_as_percent_of_the_mean_size": 0.7, "mean_absolute_difference_in_changes_between_members_as_percent_of_their_mean_size": 5.3}, "rev-vdW-DF2 against r²SCAN+rVV10": {"on_each_member's_sign": {"agree": 2, "disagree": 0}, "on_each_pair's_order": {"agree": 1, "disagree": 0}, "mean_difference": -0.06, "mean_absolute_difference_as_percent_of_the_mean_size": 8.4, "mean_absolute_difference_in_changes_between_members_as_percent_of_their_mean_size": 10.5}, "ωB97M-V against r²SCAN+rVV10": {"on_each_member's_sign": {"agree": 2, "disagree": 0}, "on_each_pair's_order": {"agree": 1, "disagree": 0}, "mean_difference": 0.13, "mean_absolute_difference_as_percent_of_the_mean_size": 18.2, "mean_absolute_difference_in_changes_between_members_as_percent_of_their_mean_size": 21.1}, "RPBE against r²SCAN+rVV10": {"on_each_member's_sign": {"agree": 2, "disagree": 0}, "on_each_pair's_order": {"agree": 0, "disagree": 1}, "mean_difference": 0.64, "mean_absolute_difference_as_percent_of_the_mean_size": 89.5, "mean_absolute_difference_in_changes_between_members_as_percent_of_their_mean_size": 452.6}}}, {"quantity": "the reaction energy, in eV", "methods_and_checks": ["Plane-wave PAW DFT on slabs in the DFT code, with no zero-point terms. A learned potential proposed the structures, r²SCAN+rVV10 converged them, and any other method is a single point on those. This sort of step missed our check against measurements. Against 4 measured apparent activation energies, of silanes with silica's OH and of water with Al–CH₃, with zero-point terms added, r²SCAN+rVV10 was off by 0.27 eV on average (31% of their mean size), and too low in 2. On the same structures the error was 0.26 eV (30%) in HSE06-D3(BJ), 0.28 eV (33%) in rev-vdW-DF2, 0.48 eV (56%) in RPBE. Of 5 differences over 0.3 eV between those cases, r²SCAN+rVV10 had the right sign in 3, and was off by 0.45 eV (55%) on average. One reference was measured in supercritical CO₂, and one is our slope through two measured rates. No barrier of a metal precursor, or on a nitride, was checked. As a rough test of energies, one molecule's ligand exchanges in r²SCAN+rVV10 released this share of a whole cycle's measured heat, which includes the film's condensation: 72% for Al₂O₃. RPBE has no dispersion term, so can put a state that dispersion binds, as it does a large adsorbed molecule, far too high. The methods' agreement is therefore also counted without it."], "members": [{"member": "0", "r²SCAN+rVV10": -1.12, "HSE06-D3(BJ)": -1.21, "rev-vdW-DF2": -1.01, "RPBE": -0.28, "ωB97M-V": -1.15}, {"member": "1", "note": "Its own record lists a doubt.", "r²SCAN+rVV10": 0.46, "HSE06-D3(BJ)": 0.47, "rev-vdW-DF2": 0.43, "RPBE": -0.49, "ωB97M-V": 0.48}], "agreement": {"margin": 0.03, "all methods but RPBE": {"on_each_member's_sign": {"agree": 2, "disagree": 0}, "on_each_pair's_order": {"agree": 1, "disagree": 0}}, "all methods": {"on_each_member's_sign": {"agree": 1, "disagree": 1}, "on_each_pair's_order": {"agree": 0, "disagree": 1}}, "HSE06-D3(BJ) against r²SCAN+rVV10": {"on_each_member's_sign": {"agree": 2, "disagree": 0}, "on_each_pair's_order": {"agree": 1, "disagree": 0}, "mean_difference": -0.04, "mean_absolute_difference_as_percent_of_the_mean_size": 6.3, "mean_absolute_difference_in_changes_between_members_as_percent_of_their_mean_size": 6.3}, "rev-vdW-DF2 against r²SCAN+rVV10": {"on_each_member's_sign": {"agree": 2, "disagree": 0}, "on_each_pair's_order": {"agree": 1, "disagree": 0}, "mean_difference": 0.04, "mean_absolute_difference_as_percent_of_the_mean_size": 8.9, "mean_absolute_difference_in_changes_between_members_as_percent_of_their_mean_size": 8.9}, "ωB97M-V against r²SCAN+rVV10": {"on_each_member's_sign": {"agree": 2, "disagree": 0}, "on_each_pair's_order": {"agree": 1, "disagree": 0}, "mean_difference": -0.005, "mean_absolute_difference_as_percent_of_the_mean_size": 3.2, "mean_absolute_difference_in_changes_between_members_as_percent_of_their_mean_size": 3.2}, "RPBE against r²SCAN+rVV10": {"on_each_member's_sign": {"agree": 1, "disagree": 1}, "on_each_pair's_order": {"agree": 0, "disagree": 1}, "mean_difference": -0.055, "mean_absolute_difference_as_percent_of_the_mean_size": 113.3, "mean_absolute_difference_in_changes_between_members_as_percent_of_their_mean_size": 113.3}}}]}